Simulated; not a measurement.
{"formula": "Ba2SeS", "space_group": "R-3m", "property": "point defect", "of": {"defect": "F on Se's site"}, "method": {"name": "DD-RSH-CAM supercell at one k-point, with the atoms held where r²SCAN+rVV10 left them after a search in PBEsol, and corrected for its size", "program": "VASP 6.6.1, with our DFT code for the band gap and the permittivities, and pydefect 0.10.1 for the correction", "known_error": "Seventeen donors' levels were 0.19 eV from measured ones on average, but the six deeper than 0.1 eV were 0.4 off and the worst 1.7."}, "notes": ["Charges from +1 to −1 were calculated, in a supercell of 48 atoms whose images lie 12.2 Å apart. There, at one mean-value k-point, away from Γ, VASP relaxed ten defect structures with PBEsol, and then, with r²SCAN+rVV10, the best at each charge that the defect held. A relaxation stops, often at its first step in the second functional, once it is predicted to gain under 4 meV more in the first or 8 meV in the second, and that gain is counted. One that runs out of steps may have up to 50 meV left. The size correction (after Kumagai and Oba) uses a static permittivity of 12.3 to 12.4 by axis.", "Only the nearest neighbours are listed, so longer bonds may be left out.", "A shallow level's depth isn't the hybrid's own, since the model takes its mass and permittivity from the study in r²SCAN.", "The remaining notes are on the crystal's structure and ground state.", "The gap in r²SCAN+rVV10 is typically 20 to 30% too narrow, by our tests."], "caution": "Some of these results are doubtful; see the notes after them.", "structure": {"cell": {"a": 4.595, "c": 22.526}, "sites": [["Ba", "6c", 0, 0, 0.2473], ["Se", "3a", 0, 0, 0], ["S", "3b", 0, 0, 0.5]], "relaxed_in": "r²SCAN+rVV10", "starting_structure": "a calculated one from the Alexandria database"}, "values": {"host_band_gap_eV": 3.59, "stable_charges": [1, 0], "further_charges_may_be_stable": true, "transition_levels": [{"charges": "+1/0", "above_valence_band_eV": 3.55, "below_conduction_band_eV": 0.04, "kind": "shallow donor"}]}, "ground_state": {"method": "r²SCAN+rVV10", "program": "our DFT code", "energy_above_hull_meV_per_atom": 4, "magnetic_order": "none"}, "notes_on_the_results": {"notes": ["VASP then ran DD-RSH-CAM on two of the defect's structures and on the perfect cell, with the atoms held. Those are the states that were stable in r²SCAN or might become so, and the hybrid hasn't tested any other charge. The valence-band top is the perfect cell's highest level, moved by r²SCAN's step from its k-point to the true top, and the gap of 3.6 eV is DD-RSH-CAM's by our DFT code. DD-RSH-CAM's share of exact exchange falls from 100% at short range to 22% at long range, which is the inverse of the crystal's electronic permittivity, and is half way between at 0.4 Å.", "As the Fermi level rises through the gap, the defect's charge goes from +1 to 0. (+1/0) is shallow: no deeper state of its electron was found, and a hydrogen-like model with a calculated band mass of 0.41 free-electron masses binds it by roughly 0.036 eV. No negative state was found to be stable in the gap.", "Counting from the valence-band top, the study from r²SCAN+rVV10's energies, in HSE06's gap of 2.9 eV, has (+1/0) shallow, about 0.036 eV from the conduction-band bottom by a hydrogen-like model.", "At a charge of +1, it has 3 Ba at 2.73 Å, where Se had 6 Ba at 3.29 Å (of which 3 Ba are now 4.01 Å away), and lies 0.9 Å off the site.", "In DD-RSH-CAM some of the charge is in a band at a charge of 0, so that state is left out.", "At a charge of −1 the extra electrons spread widely from each of the search's usual starting structures that settled in PBEsol, whose conduction band lies too low. So three distorted starting structures were relaxed again at a k-point where that band lies 0.28 eV higher. None gave a settled structure with those electrons localised in the gap. A DX centre isn't ruled out.", "These further numbers aren't settled. A state at a charge of 0 isn't counted, since some of the charge is in a band. If it is counted, then by DD-RSH-CAM's own states, at +1 and 0, (+1/0) lies 0.08 eV below the conduction-band bottom. The energy of so spread an electron depends on the cell. At its one k-point, the perfect crystal's lowest empty level lies 0.39 eV above the conduction-band bottom, and the electron gains up to 0.33 eV by exchange with itself."]}, "run_times": {"this_property": ["Our DFT code, r²SCAN DFPT permittivity and Born charges with their ground state (4 atoms, 108 k-points, further k-points of its own for the field's response): 26 s on 4 vCPUs (AMD EPYC).", "Our DFT code, RPA@r²SCAN dielectric matrix at one q-point with its ground state (4 atoms, 4 k-points, 1,232 empty bands, 150 eV screening cutoff): 16 s on 16 vCPUs (Intel Xeon).", "Our DFT code, DD-RSH-CAM single point (4 atoms, 64 k-points): 12 s on 16 vCPUs (AMD EPYC).", "Our DFT code, r²SCAN single point, 2 runs (4 atoms): 4 s (64 k-points) and 5 s (256 k-points) on 4 vCPUs (AMD EPYC).", "Our DFT code, r²SCAN single point with band energies, 2 runs (4 atoms, 64 k-points): 5 s (bands at 9 k-points) and 6 s (bands at 48 k-points) on 4 vCPUs (AMD EPYC).", "Our DFT code, HSE06 single point (4 atoms, 64 k-points): 10 s on 16 vCPUs (Intel Xeon).", "Our DFT code, r²SCAN single point with band energies (4 atoms, 196 k-points, bands at 4 k-points): 10 s on 4 vCPUs (Intel Xeon).", "Our DFT code, r²SCAN DFPT Γ-point phonons, permittivity and Born charges with their ground state (4 atoms, 108 k-points, further k-points of its own for the field's response): 57 s on 4 vCPUs (Intel Xeon).", "pydefect, finite-size charge corrections, 9 runs: 2 s each on 4 vCPUs (AMD EPYC), summing to 18 s.", "Its runs, timed or not, include those on the perfect crystal, and the semilocal search for the defect's structures."]}}